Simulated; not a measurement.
{"property": "capture of carriers at a defect's level", "host": "silicon", "formula": "Si", "space_group": "Fd-3m", "defect": "Al on a site of Si next to a vacancy of Si", "symbol": "Al_Si–v_Si", "level": "(-1/-2)", "series": ["Capture at the levels of Al_Si–v_Si in silicon", "Capture at the (-1/-2) level of Al_Si in silicon, alone and with a neighbouring defect", "Capture at the (-1/-2) level of v_Si in silicon, alone and with a neighbouring defect"], "method": "Every value is calculated by DFT, and not measured, in our plane-wave PAW DFT code. Each is under its method's name: the screened hybrid HSE06; DD-r²SCAN, which is r²SCAN with a share of 1/ε∞ = 0.089 of unscreened exact exchange; the middle-range hybrid HISS; or plain r²SCAN, whose gap is too narrow. The cell has 216 sites, on r²SCAN's lattice, with a shifted 2×2×2 k-mesh and smooth cutoffs centred on 300 eV (HSE06, DD-r²SCAN, HISS and r²SCAN). Each charge's start came from a search of many sites, shapes and spins in r²SCAN and HSE06, on an earlier build. HSE06 relaxed those starts. To find two states that a downhill path joins, one charge's structure is then given the other charge and relaxed. Each method relaxed both states at those spins, and followed each along the line through the minima, with closed shells kept unpolarised. Lower electronic states were searched for at both minima's structures, and not at the other points. The points take a looser SCF tolerance than the default, which moved a test's energy by under 0.2 meV. Where the carrier leaves its orbital on the defect, the difference of the two curves is extended as a straight line. Levels have Kumagai and Oba's correction (Phys. Rev. B 89, 195205), and count from that method's own band edges. Cross-sections follow Alkauskas, Yan and Van de Walle (Phys. Rev. B 90, 075202), on each method's anharmonic curves. All take HSE06's electron–phonon coupling with the bands within 26 meV of the edge, uncorrected for the cell's charge, and a point charge's Sommerfeld factor at HSE06's harmonic mean mass. That analysis is by our own code. There is no spin–orbit coupling, dispersion term, vibrational entropy or narrowing of the gap by vibrations.", "lab_check": {"result": "This kind missed most of the marks that were set before it was compared with measurements. Only its levels passed. The figures are HSE06's, mostly for Si, Ge and GaN, and no gate oxide or silicon nitride was checked.", "levels": "Passed in HSE06 and DD-r²SCAN, and missed in the other two. 55 of 57 were found, and missed by 0.13 eV on average (10% of the gap), and by up to 0.67. DD-r²SCAN's missed by 0.13, HISS's by 0.18 and r²SCAN's by 0.28. Differences within a host missed by 0.14 eV, which is 90% of their mean size, though those over 0.2 eV had the right sign in 93% of pairs. The only three in oxides (Ga₂O₃ and ZnO) were all about 0.4 eV too shallow (34 to 71% of their depth). HSE06's gaps of GaN and AlN are 8% too narrow, and the other hybrids' 5 to 16% too wide. Oxides' gaps may be further off.", "relaxation_energies": "Missed. 20 were too large by 0.17 eV on average (53% of the measured mean), as an offset and not a factor, and the other hybrids' were larger still. In GaN about 0.07 eV of that comes from how the measured ones are defined. Changes within a host were good to 28%, and those over 0.1 eV had the right sign in 96% of pairs. Ten phonon energies were 37% too low, largely as they leave out the ions beyond the cell.", "light": "Missed. All 16 energies were too low, by 0.45 eV on average (17%; DD-r²SCAN's missed by 12% and HISS's by 11%) and by up to 1.3 in ZnO, though changes over 0.2 eV within a host all had the right sign. Ten widths in GaN were within 11% on average, but their order was unreliable.", "cross_sections": "Missed badly. 30 of 44 got a value. The 16 that release under three times their relaxation energy were off by a median factor of 10, and by up to 10⁵. The other 14 were off by a median factor of about 6,000, and by up to 10¹⁰ or more, nearly all too low, as were all 7 at attractive centres.", "barriers": "Missed. The cross-sections' own had a value for only 11, which missed by 0.02 eV on average, or as much as their size. Of the 16 classical barriers on the curves, 8 were under 0.1 eV, and the rest were 0.12 to 2.3 eV. So a high barrier or a small cross-section here doesn't show that the real capture is slow."}, "known_error": "A random sample, of 69 levels of 25 defects, was repeated in HSE06 in a cell about twice as large, at one k-point. In gaps over 2 eV the levels moved by 0.3% of the gap on average, the relaxation energies by 1.5% of their mean and the barriers by 5% of theirs. In narrower gaps those were 1.3%, 7% and 27%, the last mostly in a few cases. Cross-sections typically moved under twofold, but at worst by over 10⁵ (in Ge). By the later, fuller set of those repeats, about one in nine distances between the minima, and one in seven Huang–Rhys factors, moved by 10% or more. Searching 26 crossings in all coordinates changed their barriers by about 20% of their mean, and lowered 5 by over 0.1 eV. In a small cell, VASP's HSE06 repeated 172 sums of the two relaxation energies to 0.3% of their mean in the wider gaps, and to 0.5% in the narrower. In one more it ended in another electronic state, and was 55% higher. A barrier that rests on an extended curve is rough. Searching 61 defects again, with three times the random moves, found a lower state at 7 of their 183 stable charges (4%).", "definitions": "Q is the mass-weighted distance along the straight line from the higher charge's minimum (x = 0) to the lower's (x = 1). A charge's relaxation energy is its energy at the other's structure above its own minimum. Its phonon energy is from the cell's curvature along Q about that minimum, and its Huang–Rhys factor counts the phonons in its relaxation. A barrier on the curves is the least classical energy at which the two states meet, with the carrier at its band's edge. Tunnelling or a crossing off the line can make a real activation energy far lower, and a repulsive centre's field adds to it. Marcus's is (released − λ)²/4λ, for the mean relaxation energy λ, where the two are within twofold. A capture is inverted if it releases more than the final charge's relaxation energy. Light's energies are vertical ones, between the level and that band's edge. They're given where they lie in the gap and both charges keep the carrier on the defect, and don't show that it glows. A width is at half height, for a Gaussian. It takes one vibration along the line for all those in the cell, and so is narrower than they would give wherever soft and stiff ones both take part. A cross-section is for direct capture by many phonons alone, into one final structure, and is the coefficient over √(3kT/m), with the density-of-states mass. It leaves out capture through excited or hydrogen-like states, other vibrations, Auger capture and light, so a real one can be far larger. The carrier is taken to be in its band, though many oxides trap holes by themselves. A host's atom between the sites, with an empty site beside it, has sometimes just swung aside by about 1 Å, with its bonds whole. A small v is a vacancy.", "notes_with_values_in_HSE06_unless_they_name_another_method": ["Some of these results are doubtful; see the notes after them."], "band_gap_eV": {"HSE06": 1.14, "DD-r²SCAN": 1.15, "HISS": 1.42, "r²SCAN": 0.77}, "level_above_valence_band_eV": {"HSE06": 0.89, "DD-r²SCAN": 0.91, "HISS": 1.2, "r²SCAN": 0.69}, "distance_between_the_minima_u½Å": {"HSE06": 1.78, "DD-r²SCAN": 1.93, "HISS": 5.37, "r²SCAN": 0.63}, "longest_move_of_an_atom_Å": {"HSE06": 0.26, "DD-r²SCAN": 0.29, "HISS": 0.93, "r²SCAN": 0.04}, "states": [{"charge": -1, "net_spin_μB": 2, "structure_in_HSE06": "One Al lies 0.92 Å from a 4-fold site of Si, with 6 Si at 2.62 to 2.94 Å. A 4-fold site of Si is empty, 1.44 Å from the Al.", "relaxation_energy_eV": {"HSE06": 0.06, "DD-r²SCAN": 0.06, "HISS": 0.17, "r²SCAN": 0.03}, "phonon_energy_meV": {"HSE06": 13, "DD-r²SCAN": 12, "HISS": 18, "r²SCAN": 26}, "Huang_Rhys_factor": {"HSE06": 4.8, "DD-r²SCAN": 5.1, "HISS": 9.0, "r²SCAN": 1.3}}, {"charge": -2, "net_spin_μB": 1, "structure_in_HSE06": "One Al lies between the sites, with 6 Si at 2.70 to 2.74 Å. A 4-fold site of Si is empty, 1.18 Å from the Al. A 4-fold site of Si is empty, 1.17 Å from the Al. The two empty sites are 2.36 Å apart.", "relaxation_energy_eV": {"HSE06": 0.12, "DD-r²SCAN": 0.13, "HISS": 0.32, "r²SCAN": 0.03}, "phonon_energy_meV": {"HSE06": 20, "DD-r²SCAN": 19, "HISS": 23, "r²SCAN": 26}, "Huang_Rhys_factor": {"HSE06": 6.1, "DD-r²SCAN": 6.8, "HISS": 14.0, "r²SCAN": 1.2}}], "electron_capture": {"reaction": "Al_Si–v_Si(-1) + e⁻ → Al_Si–v_Si(-2)", "centre": "repulsive", "energy_released_eV": {"HSE06": 0.25, "DD-r²SCAN": 0.24, "HISS": 0.22, "r²SCAN": 0.09}, "barrier_rests_on_an_extended_curve_in": "HSE06 and DD-r²SCAN", "barrier_on_the_curves_eV": {"HSE06": 0.02, "DD-r²SCAN": 0.01, "HISS": 0.03, "r²SCAN": 0.03}, "Marcus's_barrier_eV": {"HSE06": 0.07, "HISS": 0.0, "r²SCAN": 0.02}, "emitted_light_eV": {"HSE06": 0.13, "DD-r²SCAN": 0.11, "r²SCAN": 0.06}, "absorbed_light_that_frees_the_carrier_eV": {"HSE06": 0.31, "DD-r²SCAN": 0.3, "HISS": 0.38, "r²SCAN": 0.12}, "direct_multiphonon_cross_section_at_300_K_cm²": {"HSE06": 2.2e-17, "DD-r²SCAN": 2.8e-17}, "its_range_among_the_hybrids_in_decades": 0.1, "in_HSE06": {"coupling_eV_per_u½Å": 0.005, "coupling_taken_at": "Al_Si–v_Si(-2)", "Sommerfeld_factor_at_300_K": 0.034, "coefficient_at_300_K_cm³_per_s": 4.5e-10, "cross_section_cm²": {"150 K": 5.5e-18, "450 K": 3.6e-17}, "its_activation_energy_near_300_K_eV": 0.04}}, "hole_capture": {"reaction": "Al_Si–v_Si(-2) + h⁺ → Al_Si–v_Si(-1)", "centre": "attractive", "energy_released_eV": {"HSE06": 0.89, "DD-r²SCAN": 0.91, "HISS": 1.2, "r²SCAN": 0.69}, "barrier_rests_on_an_extended_curve_in": "r²SCAN", "barrier_on_the_curves_eV": {"HSE06": "not found, as the level stops moving", "DD-r²SCAN": "not found, as the level stops moving", "HISS": "not found, as the level stops moving", "r²SCAN": "over 2.5"}, "Marcus's_barrier_eV": {"HSE06": 1.75, "HISS": 0.95, "r²SCAN": "over 2.5"}, "emitted_light_eV": {"HSE06": 0.83, "DD-r²SCAN": 0.84, "HISS": 1.04, "r²SCAN": 0.65}, "its_width_at_0_K_eV": {"HSE06": 0.06, "DD-r²SCAN": 0.05, "r²SCAN": 0.07}, "absorbed_light_that_frees_the_carrier_eV": {"HSE06": 1.01, "DD-r²SCAN": 1.04, "r²SCAN": 0.72}, "no_cross_section": "The curves give none."}, "agreement_between_methods": {"the_level_lies": {"in the gap's upper half": "HSE06, DD-r²SCAN, HISS and r²SCAN"}, "the_electron's_capture_is": {"inverted": "HSE06, DD-r²SCAN and r²SCAN", "not inverted": "HISS"}, "the_hole's_capture_is": {"inverted": "HSE06, DD-r²SCAN, HISS and r²SCAN"}, "range_of_λ_among_the_hybrids_as_percent_of_its_mean": 105}, "atoms_in_HSE06": {"orbital_that_takes_the_carrier": "By Löwdin's projections at x = 0.5 and one k-point, which can make like atoms differ, it has 21% on Si3 (mostly p), 14% on Si1 (mostly p), 13% on Si4 (mostly p) and 8% on Si6 (mostly p), and 12% on the half of the atoms that is furthest from the defect.", "bonds_and_near_distances_that_change_most_Å_from_-1_to_-2": ["Si3–Al1 2.936 → 2.698", "Si2–Al1 2.936 → 2.727", "Si1–Al1 2.935 → 2.728", "Si6–Al1 2.616 → 2.736", "Si5–Al1 2.616 → 2.733", "Si4–Al1 2.616 → 2.699", "Si1–Si2 3.655 → 3.596", "Si1–Si3 3.655 → 3.626", "Si3–Si2 3.655 → 3.626"], "shortest_distances_between_a_vacancy's_neighbours_Å": ["Si–Al 2.94 → 2.70 (3.85 in the perfect crystal)", "Si–Al 2.94 → 2.73 (3.85 in the perfect crystal)", "Si–Al 2.94 → 2.73 (3.85 in the perfect crystal)", "Si–Si 3.66 → 3.60 (3.85 in the perfect crystal)", "Si–Si 3.66 → 3.63 (3.85 in the perfect crystal)", "Si–Si 3.66 → 3.63 (3.85 in the perfect crystal)"], "columns": "atom | place at x = 0, in Å from the defect's middle | move to x = 1, in Å | moments at x = 0 and 1, in μB", "nearest_atoms": ["Al1 | -0.41 -0.41 -0.41 | 0.15 0.15 0.15 | 0.07 0.04", "Si1 | 1.62 -0.96 1.62 | -0.04 0.00 0.00 | 0.26 0.12", "Si2 | -0.96 1.62 1.62 | 0.00 -0.05 0.00 | 0.26 0.12", "Si3 | 1.62 1.62 -0.96 | -0.05 -0.05 -0.01 | 0.26 0.01", "Si4 | -2.16 -2.16 0.45 | 0.05 0.05 -0.01 | 0.09 0.01", "Si5 | 0.45 -2.16 -2.16 | -0.02 0.05 0.01 | 0.09 0.12", "Si6 | -2.16 0.45 -2.16 | 0.05 -0.02 0.01 | 0.09 0.12"]}, "curves_in_HSE06": {"columns": "x | Q in u½Å | the cell's energy in eV above its own minimum, of Al_Si–v_Si(-1) | of Al_Si–v_Si(-2). Brackets mark a point that the curve leaves out, as one charge's electrons are changing their state there or before it, and a dash one that wasn't obtained.", "points": ["-4.60 | -8.17 | 1.593 | –", "-3.45 | -6.13 | 0.910 | –", "-2.30 | -4.08 | 0.404 | –", "-1.15 | -2.04 | 0.095 | (0.395)", "0.00 | 0.00 | 0.000 | 0.120", "0.25 | 0.44 | 0.004 | 0.070", "0.50 | 0.89 | 0.015 | 0.032", "0.75 | 1.33 | 0.034 | 0.008", "1.00 | 1.78 | 0.062 | 0.000", "2.02 | 3.58 | 0.352 | 0.203", "2.68 | 4.75 | 0.824 | 0.653", "3.32 | 5.90 | 1.609 | 1.425", "3.99 | 7.08 | (2.796) | 2.599"]}, "host_crystal": {"primitive_cell_Å": ["0.0000 2.7221 -2.7221", "-2.7221 -2.7221 0.0000", "0.0000 2.7221 2.7221"], "supercell_matrix": [[-3, -6, -3], [-3, 0, 3], [-3, 0, -3]], "nearest_image_Å": 16.3, "means_over_directions_in_HSE06": {"optical_permittivity": 11.22, "static_permittivity": 11.2}, "masses_of_one_band_and_valley_in_HSE06": {"electron": {"density_of_states": 0.32, "harmonic_mean": 0.26}, "hole": {"density_of_states": 0.57, "harmonic_mean": 0.22}}}, "notes_on_the_results": {"notes_with_values_in_HSE06_unless_they_name_another_method": ["Al_Si–v_Si(-1) has parallel spins that are shared among several atoms, which a hybrid's single determinant may favour too much.", "In Al_Si–v_Si(-2), Al has left its site.", "In HSE06, DD-r²SCAN and HISS the level stops moving along the line before it reaches the valence band. An excited state, which an extended curve may follow, or other motions could still take it there, so this doesn't show that holes are captured slowly.", "In HISS and r²SCAN an atom ended over 0.25 Å from its start, so the values are for another structure than HSE06's.", "In HISS the carrier moves to other atoms on the way to the valence band, and the curves follow it. Its first orbital might still reach the band.", "In HISS an atom moves by over 0.6 Å, so one straight vibration describes the change only roughly."]}, "run_times": ["HSE06 relaxation and search for lower electronic states in our DFT code, 3 runs (215 atoms): 34 to 41 s each on one H200.", "HSE06 in our DFT code: both charges' relaxations, the points of both curves, and the searches for lower electronic states (215 atoms): 297 s on one H200.", "HSE06 relaxation of the perfect supercell, and band edges in the primitive cell, in our DFT code (216 atoms): 23 s on one H200.", "HSE06 electron–phonon couplings with the band edges in our DFT code (215 atoms): 282 s on one H200.", "DD-r²SCAN in our DFT code: both charges' relaxations, the points of both curves, and the searches for lower electronic states (215 atoms): 452 s on one H200.", "DD-r²SCAN relaxation of the perfect supercell, and band edges in the primitive cell, in our DFT code (216 atoms): 19 s on one H200.", "HISS in our DFT code: both charges' relaxations, the points of both curves, and the searches for lower electronic states (215 atoms): 584 s on one H200.", "HISS relaxation of the perfect supercell, and band edges in the primitive cell, in our DFT code (216 atoms): 29 s on one H100.", "r²SCAN in our DFT code: both charges' relaxations, the points of both curves, and the searches for lower electronic states (215 atoms): 1,758 s on 32 vCPUs (AMD EPYC).", "r²SCAN relaxation of the perfect supercell, and band edges in the primitive cell, in our DFT code (216 atoms): 36 s on 32 vCPUs (AMD EPYC)."]}